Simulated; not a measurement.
{"formula": "HgGa2Se4", "space_group": "I-4", "property": "the gap in a hybrid whose share of exact exchange follows the crystal's screening", "method": {"name": "a dielectric-dependent hybrid, starting from the crystal as relaxed in r²SCAN+rVV10", "program": "dft", "run_in": "DD-r²SCANH with spin–orbit coupling", "in_general": "DD-r²SCANH is r²SCAN with a share 1/ε∞ of exact exchange at every range. Elements beyond Ni bring spin–orbit coupling, except beside some lanthanides. Zero-point motion, narrowing wide gaps by up to 1 eV, is omitted. Allowing for both, over 39 solids (Riemelmoser et al., 2026, Nat. Commun. 17, 8323) its mean error was 0.1 eV for gaps under 4.5 eV and 0.4 above. HSE06 rivals it only below 2 eV. The DFT code gives the permittivity and the levels, and our own scripts find the band edges among them.", "caveats": ["This hybrid has no fitted number, but its authors chose r²SCAN as its base by agreement with measured band gaps, and this crystal may have been among those compared."]}, "structure": {"cell": {"a": 5.756, "c": 10.782}, "sites": [["Hg", "2a", 0, 0, 0], ["Ga", "2b", 0, 0, 0.5], ["Ga", "2c", 0, 0.5, 0.25], ["Se", "8g", 0.2227, 0.24, 0.64]], "relaxed_in": "r²SCAN+rVV10", "starting_structure": "a calculated one from the Materials Project"}, "values": {"band_gap_by_DD-r²SCANH_in_eV": 1.98, "excess_of_the_least_direct_gap_over_the_band_gap_by_DD-r²SCANH_in_eV": 0, "electronic_permittivity_by_r²SCAN": 7.6}, "notes_on_the_results": {"notes": ["The DFT code calculated the crystal as relaxed in r²SCAN+rVV10, with no atom moved, in the dielectric-dependent hybrid DD-r²SCANH, which here is r²SCAN with 13.2% exact exchange at every range.", "That share is the inverse of the electronic permittivity, which by perturbation theory in r²SCAN is 7.60, the mean of the principal values 7.37, 7.72 and 7.72.", "Band gap in DD-r²SCANH, with spin–orbit coupling: 1.98 eV, direct, at Γ. Without the coupling the band gap is 2.12 eV."]}, "run_times": {"this_calculation": ["r²SCAN DFPT permittivity and Born charges with their ground state (7 atoms, 128 k-points, 128-point k-mesh for the density and further k-points of its own for the field's response): 26 s on 16 vCPUs (AMD EPYC).", "r²SCAN-based global hybrid single point with band energies (7 atoms, 5×5×5 k-mesh, bands at 2 k-points): 45 s on 16 vCPUs (AMD EPYC).", "r²SCAN+SOC single point with band energies (7 atoms, 32 k-points, with a search for the band edges over many further k-points): 10 s on 16 vCPUs (AMD EPYC).", "r²SCAN-based global hybrid+SOC single point (7 atoms, 5×5×5 k-mesh): 6.1 min on 16 vCPUs (AMD EPYC).", "Together these used 2.0 vCPU-hours."]}}